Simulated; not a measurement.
{"formula": "LaNi2As2", "space_group": "P4/nmm", "property": "surface energy and work function", "of": {"face": "(1 1 2)", "termination": "NiAs, with La2Ni2As2 at 0.65 Å beneath it as cut"}, "method": {"name": "r²SCAN on a slab", "program": "dft", "known_error": "In our r²SCAN tests, work functions were 0.2 eV too low on average and up to 0.7 (37 faces of 16 crystals), and five elements' mean surface energies within 21% of measurement; compounds' are untested."}, "notes": ["The slab has no spin, so any moment that Ni would take up at the face is left out.", "The surface stress is rough: in our test on one face of a metal, it went from 0.8 to 1.9 N/m with the mesh and the thickness.", "The slab is bare and stoichiometric. A learned potential (PET-OMat) chose its cut and starting positions, from which r²SCAN relaxed it. A reconstruction may have been missed, and no other thickness was tried.", "The remaining notes are on the crystal's structure and ground state.", "A real form can lie above another if it is made at high pressure or temperature. DFT can also misrank two forms, as r²SCAN puts rutile above anatase, and hcp Co above bcc."], "caution": "The crystal's structure or ground state is in some doubt; see the notes after the results.", "values": {"surface_energy_J_per_m2": 0.99, "work_function_eV": 3.87, "tensile_surface_stress_averaged_over_directions_N_per_m": 0.6, "outer_atoms_move_out_from_slab_middle_A": {"As": -0.14, "Ni": -0.43}}, "structure": {"origin_choice": 2, "cell": {"a": 4.25, "c": 9.428}, "sites": [["La", "2c", 0.25, 0.25, 0.2468], ["Ni", "2a", 0.75, 0.25, 0], ["Ni", "2c", 0.25, 0.25, 0.6149], ["As", "2b", 0.75, 0.25, 0.5], ["As", "2c", 0.25, 0.25, 0.8721]], "relaxed_in": "r²SCAN", "starting_structure": "a calculated one from the Materials Project", "slab": {"atoms": 50, "thickness_A": 12.7, "surface_cell": {"a": 6.01, "b": 11.18, "gamma": 90.0}}}, "ground_state": {"method": "r²SCAN", "program": "dft", "energy_above_hull_meV_per_atom": 10, "magnetic_order": "none"}, "notes_on_the_results": {"notes": ["The cut breaks 13.4 La–Ni (3.15 to 3.47 Å), 11.9 La–As (3.20 to 3.21 Å) and 11.9 Ni–As (2.38 to 2.44 Å) bonds per nm², for the two new faces together.", "The remaining notes are on the crystal's structure and ground state.", "The crystal lies 10 meV per atom above another structure of this formula, one from our own calculations in space group Pnma."]}, "run_times": {"this_property": ["The learned potential PET-OMat, first guess at the structure, which DFT may not use (10 atoms): 10 s on 4 vCPUs (Intel Xeon).", "The learned potential PET-OMat, screening and relaxations of candidate slabs, 3 runs (at most 112 atoms): from 34 s (1 face) to 4.2 min (13 faces) on 16 vCPUs, summing to 5.3 min.", "r²SCAN relaxation in a fixed cell, 3 runs (cell with vacuum): from 25 s (20 atoms, 81 k-points, 4 steps) to 1.7 min (50 atoms, 24 k-points, 5 steps) on 16 vCPUs (AMD EPYC), summing to 2.7 min.", "r²SCAN single point, 6 runs: from 11 s (10 atoms, 1,183 k-points) to 62 s (50 atoms, 45 k-points, cell with vacuum) on 16 vCPUs (AMD EPYC), summing to 3.3 min.", "Together these used 3.0 vCPU-hours.", "These runs were for 3 cuts of its faces together."]}}